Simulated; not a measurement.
{"formula": "Ba2Ag2CoO2Se2", "space_group": "I4/mmm", "property": "orbital make-up of the electronic states", "method": {"name": "r²SCAN, with Löwdin's projections of the states", "program": "our DFT code", "known_error": "In our tests on 61 crystals, our DFT code and VASP agreed within 0.05 eV on a centre and 1 point on a share nine times in ten, but another choice of orbitals often changes a share by 10 to 60% of itself, and typically moves a centre by 0.1 eV, or by 0.3 for an early metal's d and 0.7 for a metal's p."}, "notes": ["Our DFT code projects the states on free atoms' orbitals, made orthogonal by Löwdin's method, and our own script averages over energy, so counts and shares are approximate.", "A shell's centre is the mean energy of the middle 80% of its filled states, over all its element's atoms, and its marks are the means around their 10% and 90% points. Its count includes its share of the bonds, so a formally empty shell has one too.", "What a shell has below the lowest energy that is counted, as in the 2s bands of N, O and F, is left out, so its count can be short.", "Energies are from the valence-band top, and states are counted down to −12 eV, or −17 for Ba 5p. A shell may have gaps between its marks, so its centre is a mean and needn't be a level. Weight in a distant band can pull a mark far out, and the centre too.", "The shares of the highest filled and the lowest empty state are means over any states that are degenerate with them. Those within 0.3 eV can differ, since a flatter band nearby can outweigh that state.", "The rest of the states lies in shells that aren't named, such as most elements' outer s, or in no orbital, as between the atoms. At the lowest empty state it is so large that the named shells are a poor description. Most metals' empty p shells aren't projected on, so their neighbours' counts and shares take in part of that weight.", "The empty d shell of Ba is projected on for the shares, and not for the counts.", "The d shell of Ba is wide enough to take in part of the neighbours' states, so its weight in the filled states can be too high.", "These states are calculated without spin–orbit coupling, which would split Ba 5p and Se 4p.", "The remaining notes are on the crystal's structure and ground state.", "r²SCAN can choose the wrong magnetic order, or give one to a crystal that really has none."], "caution": "The crystal's structure or ground state is in some doubt; see the notes after the results.", "structure": {"cell": {"a": 4.202, "c": 20.323}, "sites": [["Ag", "4d", 0, 0.5, 0.25], ["Ba", "4e", 0, 0, 0.4134], ["Co", "2a", 0, 0, 0], ["O", "4c", 0, 0.5, 0], ["Se", "4e", 0, 0, 0.1616]], "relaxed_in": "r²SCAN", "starting_structure": "a measured one from the Crystallography Open Database"}, "values": {"filled_shells": {"Ag 4d": {"electrons_per_atom": 9.9, "centre_eV": -3.7, "lower_mark_eV": -4.7, "upper_mark_eV": -1.9}, "Ba 5p": {"electrons_per_atom": 5.9, "centre_eV": -11.82, "lower_mark_eV": -12.7, "upper_mark_eV": -10.9}, "Co 3d": {"electrons_per_atom": 7.3, "centre_eV": -2.26, "lower_mark_eV": -4.4, "upper_mark_eV": -0.2}, "O 2p": {"electrons_per_atom": 5.3, "centre_eV": -2.6, "lower_mark_eV": -4.6, "upper_mark_eV": -1.0}, "Se 4p": {"electrons_per_atom": 5.1, "centre_eV": -2.33, "lower_mark_eV": -4.6, "upper_mark_eV": -0.5}}, "shares_within_0.3_eV_of_the_valence_band_top_percent": {"Co 3d": 55, "Se 4p": 19, "O 2p": 16, "Ag 4d": 5, "Ba 5d": 2, "the rest": 2}, "shares_within_0.3_eV_of_the_conduction_band_bottom_percent": {"Co 3d": 73, "O 2p": 6, "Ba 5d": 4, "Se 4p": 3, "the rest": 14}, "shares_of_the_highest_filled_state_percent": {"Se 4p": 40, "Co 3d": 34, "O 2p": 11, "Ag 4d": 11, "Ba 5d": 4, "the rest": 1}, "shares_of_the_lowest_empty_state_percent": {"Co 3d": 21, "Se 4p": 6, "Ba 5d": 3, "Ag 4d": 1, "the rest": 69}}, "ground_state": {"method": "r²SCAN", "program": "our DFT code", "energy_above_hull_meV_per_atom": 62, "magnetic_order": "antiferromagnetic"}, "notes_on_the_results": {"notes": ["The highest energy at which Ba 5p holds most of the states is −11.27 eV, and the next band begins 5.50 eV above that.", "The remaining notes are on the crystal's structure and ground state.", "Without a U, the gap in r²SCAN of a compound with moments on an open d shell can be several times too narrow."]}, "run_times": {"this_property": ["Our DFT code, r²SCAN single point with density of states, 2 runs (18 atoms, 5×5×5 k-mesh, 10×10×10 k-mesh for the density of states, spin-polarised): 2.3 to 3.0 min each on 16 vCPUs (AMD EPYC).", "Of these, the runs added for the analysis of the shells (methods run: r²SCAN) used 47 vCPU-minutes.", "Of these, the runs added for the analysis of the band edges (methods run: r²SCAN) used 37 vCPU-minutes.", "A calculation may also rest on runs that weren't added for it."]}}